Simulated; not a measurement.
{"formula": "LiAlSi2O6", "space_group": "C2/c", "property": "point defect", "of": {"defect": "Ti on Al's site"}, "method": {"name": "HSE06 supercell at one k-point, with the atoms held where r²SCAN left them after a search in PBEsol, and corrected for its size", "program": "VASP 6.6.1, with our DFT code for the band gap and the permittivities, and pydefect 0.10.1 for the correction"}, "notes": ["Charges from +1 to −3 were calculated, in a supercell of 80 atoms whose images lie 9.5 Å apart. There, at one mean-value k-point, away from Γ, VASP relaxed 23 defect structures with PBEsol, and then, with r²SCAN, the best at each charge that the defect held. A relaxation stops, often at its first step in the second functional, once it is predicted to gain under 4 meV more in the first or 8 meV in the second, and that gain is counted. One that runs out of steps may have up to 50 meV left. The size correction (after Kumagai and Oba) uses a static permittivity of 7.0 to 13.4 by axis.", "VASP then ran HSE06 on five of the defect's structures and on the perfect cell, with the atoms held. Those are the states that were stable in r²SCAN or might become so, with any other spin that lay lowest in PBEsol but that neither of the two could hold, and the hybrid hasn't tested any other charge. The valence-band top is the perfect cell's highest level, moved by r²SCAN's step from its k-point to the true top, and the gap of 7.5 eV is HSE06's by our DFT code.", "Where Ti has a partly filled d or f shell, its levels are less sure, since its structures and spins come from semilocal functionals, and a hybrid too can misplace such a shell.", "Each charge's spin was chosen at a k-point that splits degenerate levels, and in PBEsol unless another came close there, so a higher one may be the true one. Only the nearest neighbours are listed, so longer bonds may be left out.", "The remaining notes are on the crystal's structure and ground state.", "The gap in r²SCAN is typically 20 to 30% too narrow, by our tests."], "caution": "Some of these results are doubtful; see the notes after them.", "values": {"host_band_gap_eV": 7.54, "stable_charges": [1, 0, -1, -3], "transition_levels": [{"charges": "+1/0", "above_valence_band_eV": 3.7, "below_conduction_band_eV": 3.84}, {"charges": "0/-1", "above_valence_band_eV": 6.08, "below_conduction_band_eV": 1.46}, {"charges": "-1/-3", "above_valence_band_eV": 7.12, "below_conduction_band_eV": 0.42}]}, "structure": {"cell": {"a": 9.495, "b": 8.388, "c": 5.221, "beta": 110.42}, "sites": [["Li", "4e", 0, 0.2284, 0.25], ["Al", "4e", 0, 0.5929, 0.25], ["Si", "8f", 0.2061, 0.0937, 0.7416], ["O", "8f", 0.1095, 0.4171, 0.1416], ["O", "8f", 0.1348, 0.2673, 0.6997], ["O", "8f", 0.1441, 0.0158, 0.4367]], "relaxed_in": "r²SCAN", "starting_structure": "a measured one from the Crystallography Open Database"}, "ground_state": {"method": "r²SCAN", "program": "our DFT code", "energy_above_hull_meV_per_atom": 7, "magnetic_order": "none"}, "notes_on_the_results": {"notes": ["As the Fermi level rises through the gap, the defect's charge goes from +1 to 0, then −1, then −3. (+1/0) lies 3.70 eV above the valence-band top and 3.84 eV below the conduction-band bottom. (0/−1) lies 6.08 eV above the valence-band top and 1.46 eV below the conduction-band bottom. (−1/−3) lies 7.12 eV above the valence-band top and 0.42 eV below the conduction-band bottom. It takes more than one electron at once (negative U), and there the charge −2 lies 0.30 eV higher.", "Counting from the valence-band top, the study from r²SCAN's energies, in the same gap, has (+1/0) at 4.14 eV; (0/−1) at 6.19 eV; (−1/−3) at 6.99 eV.", "At a charge of +1, it has 6 O at 1.83 to 2.07 Å, where Al had 6 O at 1.82 to 2.00 Å. At a charge of 0, with one unpaired electron and 95% of the atoms' spin on one Ti, it has 6 O at 1.89 to 2.11 Å, where Al had 6 O at 1.82 to 2.00 Å. At a charge of −1, with two unpaired electrons and 98% of the atoms' spin on one Ti, it has 6 O at 2.04 to 2.18 Å, where Al had 6 O at 1.82 to 2.00 Å. At a charge of −3, it has 4 O at 2.02 to 2.20 Å and 1 Si at 2.46 Å, where Al had 6 O at 1.82 to 2.00 Å (of which 2 O are now 2.53 Å away), and lies 0.5 Å off the site, and one O atom has moved 1.8 Å away from the defect's site.", "HSE06 often makes so wide a gap too narrow, by a few tenths of an eV or, in the widest, by over 2 eV, so levels may lie further from one edge or both than is given, and one just inside the true gap may be missed."], "on_the_method": {"known_error": "Twenty donors' levels were 0.13 eV from measured ones on average, but the eight deeper than 0.1 eV were 0.3 off and the worst 1.2."}}, "run_times": {"this_property": ["Our DFT code, r²SCAN single point (20 atoms, 48 k-points): 7 s on 4 vCPUs (AMD EPYC).", "Our DFT code, HSE06 single point with band energies (20 atoms, 30 k-points, bands at 1 k-point): 32 s on 16 vCPUs (AMD EPYC).", "Our DFT code, r²SCAN single point with band energies (20 atoms, 96 k-points, bands at 4 k-points): 13 s on 4 vCPUs (AMD EPYC).", "Our DFT code, r²SCAN DFPT Γ-point phonons, permittivity and Born charges with their ground state (20 atoms, 48 k-points, further k-points of its own for the field's response): 26 s on 16 vCPUs (AMD EPYC).", "pydefect, finite-size charge corrections, 30 runs: 2 to 3 s each on 4 vCPUs, summing to 64 s.", "Its runs, timed or not, include those on the perfect crystal, and the semilocal search for the defect's structures."]}}